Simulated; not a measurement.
{"formula": "Rb3Nb6SBr17", "space_group": "C2/c", "property": "spin–orbit splittings at the band edges", "method": {"name": "r²SCAN with spin–orbit coupling", "program": "dft", "known_error": "In our tests on 11 semiconductors with no atom heavier than tellurium, r²SCAN's split-off energies were typically 5% under the measured ones (in Carrier and Wei, arXiv:cond-mat/0403409), while its gaps are usually too narrow, and its spin splittings have had only one test against measurement (Sakano et al., arXiv:1205.3005)."}, "notes": ["The bands, and so the gap, were made self-consistent with spin–orbit coupling, with no atom moved.", "The crystal has an inversion, which with time reversal keeps every level twofold, so no band's spins are split.", "Coordinates of k are in the reciprocal axes of the conventional cell."], "caution": "The crystal's structure or ground state is in some doubt; see the notes after the results.", "values": {"r²SCAN_gap_without_the_coupling_eV": 0.55, "r²SCAN_gap_with_the_coupling_eV": 0.54, "valence_top_at": "near k = (0.54, 0.04, −0.5)", "conduction_bottom_at": "near k = (0.88, 0, −0.19)", "valence_spin_splitting_meV": 0, "valence_spin_splitting_coefficient_α_eV_Å": 0, "conduction_spin_splitting_meV": 0, "conduction_spin_splitting_coefficient_α_eV_Å": 0}, "structure": {"cell": {"a": 17.019, "b": 18.803, "c": 9.395, "beta": 90.63}, "sites": [["Rb", "4e", 0, 0.0477, 0.25], ["Rb", "8f", 0.2201, 0.4461, 0.1667], ["Nb", "8f", 0.0173, 0.3206, 0.5176], ["Nb", "8f", 0.0739, 0.187, 0.6403], ["Nb", "8f", 0.129, 0.3236, 0.759], ["S", "4e", 0, 0.7228, 0.25], ["Br", "4e", 0, 0.3852, 0.25], ["Br", "8f", 0.0611, 0.4356, 0.8901], ["Br", "8f", 0.0663, 0.1213, 0.8961], ["Br", "8f", 0.0811, 0.2182, 0.3737], ["Br", "8f", 0.1301, 0.2756, 0.0269], ["Br", "8f", 0.1322, 0.0587, 0.5553], ["Br", "8f", 0.1485, 0.3914, 0.5189], ["Br", "8f", 0.2198, 0.2208, 0.6808], ["Br", "8f", 0.2368, 0.1088, 0.1687]], "relaxed_in": "r²SCAN+rVV10", "starting_structure": "a measured one from the Crystallography Open Database"}, "ground_state": {"method": "r²SCAN+rVV10", "program": "dft", "energy_above_hull_meV_per_atom": 0, "magnetic_order": "none"}, "notes_on_the_results": {"notes": ["Without the coupling, neither edge is a threefold level that lies clear of the other bands, so no split-off energy is given.", "The remaining notes are on the crystal's structure and ground state.", "At its size, the gap in r²SCAN+rVV10 is typically 20 to 40% too narrow, by our tests, and can be under half the real one."]}, "run_times": {"this_property": ["r²SCAN single point, 2 runs (54 atoms): 13 s (8 k-points) and 30 s (30 k-points) on 16 vCPUs (AMD EPYC).", "r²SCAN single point with band energies, 2 runs (54 atoms, 16 k-points): 68 s (bands at 61 k-points) and 69 s (bands at 51 k-points) on 16 vCPUs (AMD EPYC).", "r²SCAN+SOC single point with band energies (54 atoms, 12 k-points, with a search for the band edges over many further k-points): 56 s on 16 vCPUs (AMD EPYC).", "Together these used 63 vCPU-minutes."]}}